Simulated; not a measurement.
{"formula": "NbVTe4", "space_group": "P2/m", "property": "one free layer's structure and bands, and the energy to peel it off the crystal", "method": {"name": "r²SCAN+rVV10", "program": "dft", "known_error": "Layers with moments or a Hubbard U are all but untested against measurement, and in our tests of r²SCAN+rVV10 on others its exfoliation energies lay within the wide scatter of measurements for three crystals and 35% under the one measurement for a fourth, and of gapless layers only graphene has been compared, whose work function it put 0.3 eV too low."}, "notes": ["The layer's values leave out spin–orbit coupling.", "The free layer keeps the order of spins that it has within the crystal, and no other was tried.", "r²SCAN can give a metal moments that the real one lacks, so the layer's may be false, and so may the bands that it has with them.", "The shortest contact between the crystal's layers is Te–Te.", "The layer was relaxed with about 14 Å of vacuum between its images, keeping its symmetry, and wasn't tested for distortions or unstable vibrations. Its cell is converged to about 0.3% by its stress, with any steps made between relaxations in fixed cells.", "The space group and the ground state are the bulk crystal's, as are the sizes of the errors in the later notes, though their warnings about the method hold for the layer too.", "The remaining notes are on the crystal's structure and ground state.", "r²SCAN+rVV10 can give a metal moments that are too large, or that the real one lacks, and can choose the wrong order."], "caution": "Some of these results are doubtful; see the notes after them.", "structure": {"free_layer": {"layer_group_in_its_standard_setting": "p2/m11", "cell": {"a": 9.684, "b": 9.684, "gamma": 97.56}, "columns": ["element", "x", "y", "height_Å", "moment_within_its_sphere_μB"], "atoms": [["Nb", 0.0, 0.0, 0.0, 0.0], ["Nb", 0.25, 0.75, 0.0, 0.0], ["Nb", 0.5, 0.5, 0.0, 0.0], ["Nb", 0.75, 0.25, 0.0, 0.0], ["V", 0.1356, 0.3644, 0.0, 1.79], ["V", 0.3644, 0.1356, 0.0, 1.79], ["V", 0.6356, 0.8644, 0.0, -1.79], ["V", 0.8644, 0.6356, 0.0, -1.79], ["Te", 0.1666, 0.1666, -1.83, -0.07], ["Te", 0.6666, 0.6666, -1.83, 0.07], ["Te", 0.0369, 0.788, -1.799, 0.02], ["Te", 0.2879, 0.5369, -1.799, -0.02], ["Te", 0.5369, 0.2879, -1.799, -0.02], ["Te", 0.788, 0.0369, -1.799, 0.02], ["Te", 0.4224, 0.9224, -1.683, 0.0], ["Te", 0.9224, 0.4224, -1.683, 0.0], ["Te", 0.0776, 0.5776, 1.683, 0.0], ["Te", 0.5776, 0.0776, 1.683, 0.0], ["Te", 0.212, 0.9631, 1.799, -0.02], ["Te", 0.4631, 0.712, 1.799, 0.02], ["Te", 0.712, 0.4631, 1.799, 0.02], ["Te", 0.9631, 0.212, 1.799, -0.02], ["Te", 0.3334, 0.3334, 1.83, -0.07], ["Te", 0.8334, 0.8334, 1.83, 0.07]], "relaxed_in": "r²SCAN+rVV10"}, "bulk_crystal": {"cell": {"a": 6.394, "b": 7.294, "c": 8.26, "beta": 121.65}, "sites": [["Nb", "1a", 0, 0, 0], ["Nb", "1b", 0, 0.5, 0], ["V", "2j", 0.5, 0.2706, 0], ["Te", "2m", 0.4934, 0, 0.7599], ["Te", "2n", 0.4911, 0.5, 0.7408], ["Te", "4o", 0.0025, 0.251, 0.7452]], "relaxed_in": "r²SCAN+rVV10", "starting_structure": "a calculated one from the Alexandria database"}}, "values": {"exfoliation_energy_meV_per_Å2": 21.6, "exfoliation_energy_meV_per_atom": 84, "exfoliation_energy_from_a_better_stacking_meV_per_Å2": 22.0, "layer_band_gap_eV": 0.0, "layer_states_at_fermi_level_per_eV_per_atom": 0.29, "layer_work_function_eV": 5.02, "layer_magnetic_order": "antiferromagnetic", "layer_thickness_between_outermost_nuclei_Å": 3.66, "layer_strain_when_freed_percent": {"least": -0.2, "greatest": -0.1}, "layer_spacing_in_the_crystal_Å": 7.03, "shortest_contact_between_layers_Å": 4.01}, "ground_state": {"method": "r²SCAN+rVV10", "program": "dft", "energy_above_hull_meV_per_atom": 62, "magnetic_order": "antiferromagnetic", "kind_of_order_is_decided_in_this_method": false}, "notes_on_the_results": {"notes": ["By an estimate from runs of rigid layers, the crystal would gain 0.4 meV/Å² by sliding its layers to another stacking.", "The cell given is the layer's magnetic one, with 2 times the area of its chemical cell.", "Another pattern of opposed spins may be lower in the crystal.", "The remaining notes are on the crystal's structure and ground state.", "The crystal's relaxation began in space group P2/m with 6 atoms in the primitive cell, and didn't keep that symmetry.", "The magnetic order is undecided, since the lowest states are too close to rank with confidence.", "The pattern of the opposed spins is in doubt, since the order that was lowest in rougher runs seems to lack a change of structure by which the ground state gained.", "Against the structure on which the magnetic orders were first compared, the lowest one's relaxation shifts atoms by up to 0.15 Å."]}, "run_times": {"this_property": ["r²SCAN+rVV10 single point, 10 runs (24 atoms, spin-polarised): from 42 s (36 k-points, cell with vacuum) to 3.8 min (360 k-points) on 16 vCPUs (AMD EPYC), summing to 26 min.", "r²SCAN+rVV10 relaxation in a fixed cell, 4 runs (24 atoms, 36 k-points, spin-polarised, cell with vacuum): from 79 s (4 steps) to 96 s (6 steps) on 16 vCPUs (AMD EPYC), summing to 5.6 min.", "r²SCAN+rVV10 single point with band energies (24 atoms, 36 k-points, bands at 76 k-points, spin-polarised, cell with vacuum): 3.1 min on 16 vCPUs (AMD EPYC).", "Together these used 9.2 vCPU-hours."]}}